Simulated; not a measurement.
{"formula": "BaAsSe2", "space_group": "C2", "property": "band gap under pressure", "method": {"name": "r²SCAN+rVV10, from cells of slightly less and more volume with the shape and atoms relaxed, at 0 K", "program": "dft", "known_error": "In our tests of r²SCAN on nine mostly stiff crystals without moments, the gap's dE/d ln V was on average 1.0 eV from the measured one and its dE/dP 7 meV per GPa, though a soft crystal's error per GPa can be many times that."}, "notes": ["The remaining notes are on the crystal's structure and ground state.", "The gap in r²SCAN+rVV10 is typically 20 to 30% too narrow, by our tests."], "structure": {"cell": {"a": 12.463, "b": 6.481, "c": 6.125, "beta": 91.24}, "sites": [["Ba", "4c", 0.1818, 0, 0.2499], ["As", "4c", 0.0172, 0.5357, 0.6987], ["Se", "4c", 0.0799, 0.879, 0.7483], ["Se", "4c", 0.1743, 0.5029, 0.2437]], "relaxed_in": "r²SCAN+rVV10", "starting_structure": "a calculated one from the Alexandria database"}, "values": {"gap_slope_with_pressure_meV_per_GPa": -60.7, "gap_slope_with_log_volume_eV": 1.92, "least_direct_gap_slope_with_log_volume_eV": 1.55, "hydrostatic_bulk_modulus_GPa": 31.6}, "ground_state": {"method": "r²SCAN+rVV10", "program": "dft", "energy_above_hull_meV_per_atom": 77, "band_gap_eV": 1.43, "magnetic_order": "none"}, "notes_on_the_results": {"notes": ["With 2% less and more volume (steps of 0.02 in ln V), and the shape and atoms relaxed, the pressure changes by +0.67 and −0.60 GPa, which is a bulk modulus of 31.6 GPa. Each 1% of volume changes a by 0.31%, b by 0.33% and c by 0.36%, and the angles too.", "The r²SCAN+rVV10 gap changes by −37 meV when squeezed and by +40 meV when stretched, so dE/d ln V is 1.92 eV and dE/dP is −60.7 meV per GPa.", "The least direct gap changes by −31 meV when squeezed and by +31 meV when stretched, so its dE/d ln V is 1.55 eV and its dE/dP is −49.2 meV per GPa."]}, "run_times": {"this_property": ["r²SCAN+rVV10 relaxation in a fixed cell, 7 runs (8 atoms, 144 k-points): from 11 s (1 step) to 37 s (7 steps) on 16 vCPUs (AMD EPYC), summing to 2.8 min.", "r²SCAN+rVV10 single point with band energies, 3 runs (8 atoms): from 25 s (48 k-points, bands at 59 k-points) to 30 s (48 k-points, bands at 55 k-points) on 4 vCPUs (AMD EPYC), summing to 81 s.", "Together these used 50 vCPU-minutes."]}}